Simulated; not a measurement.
{"formula": "Ta2C", "space_group": "P-3m1", "property": "relaxed structure and ground state", "method": {"name": "B3LYP", "program": "dft", "in_general": "The crystal is relaxed with density functional theory in a plane-wave PAW code, using B3LYP, a hybrid functional that was fitted to molecules, with a fifth of exact exchange, with spin. DFT starts from a learned potential's guess (PET-MAD or PET-OMat) where that lies near the starting structure, and from the starting structure too where the guess goes far. A few collinear magnetic orders are tried wherever a moment survives, and the relaxation keeps the starting symmetry unless such an order lowers it. All this is at 0 K, for perfectly ordered crystals, without zero-point energy, spin–orbit coupling, a Hubbard U or long-range dispersion forces. Here r²SCAN relaxes each crystal first and searches its magnetic orders. B3LYP then relaxes it again on a coarser k-mesh, and its energy is corrected to the usual mesh by the change that r²SCAN shows between the two. In HSE06, where we tested it, that leaves an error of about 2 meV per atom in an insulator, and up to 20 in a metal. Where both functionals give a crystal no moments and a gap of over 0.15 eV, and r²SCAN shows that the coarser mesh displaces its structure, that is corrected in the same way."}, "notes": ["B3LYP began from r²SCAN's result, and ran on a coarser k-mesh. Its energy is corrected to the usual mesh by the change that r²SCAN shows between the two, which in a metal leaves it uncertain by 5 to 20 meV per atom."], "values": {"volume_Å3_per_atom": 14.09, "density_g_per_cm3": 14.69, "formation_energy_eV_per_atom": -0.68, "band_gap_eV": 0.0, "magnetic_order": "none"}, "structure": {"cell": {"a": 3.138, "c": 4.957}, "sites": [["Ta", "2d", "1/3", "2/3", 0.2535], ["C", "1a", 0, 0, 0]], "relaxed_in": "B3LYP", "starting_structure": "a measured one from the Crystallography Open Database", "before_relaxation": {"space_group": "P-3m1", "cell": {"a": 3.106, "c": 4.946}, "sites": [["Ta", "2d", "1/3", "2/3", 0.252], ["C", "1a", 0, 0, 0]]}}, "measured": ["Measured at an unlisted temperature: a = 3.106 Å and c = 4.946 Å (Zeitschrift für Kristallographie - New Crystal Structures 216, 329, 2001; COD 8101059). The relaxed volume is 2.3% larger. In the measured cell, the relaxed fractional coordinates put every atom within 0.01 Å of its measured place."], "notes_on_the_results": {"notes": ["Relaxed Ta₂C: space group P-3m1, 3 atoms in the primitive cell, 14.09 Å³ per atom, 14.69 g/cm³", "Neighbours: Ta has 3 C at 2.20 Å and 12 Ta (3 at 3.04, 3 at 3.10 and 6 at 3.14 Å). C has 6 Ta at 2.20 Å [CTa₆ octahedron].", "Formation energy: −0.680 eV per atom, from bcc Ta (space group Im-3m) and graphite (space group P6_3/mmc).", "Magnetism: no moments. No lower state with moments came from a search in r²SCAN, or from a start with high spins in B3LYP.", "r²SCAN had relaxed the crystal to 13.80 Å³ per atom.", "Band gap (B3LYP): none, so it is a metal."]}, "run_times": {"this_calculation": ["r²SCAN single point, 6 runs (3 atoms): from 2 s (847 k-points, light settings) to 15 s (6,048 k-points) on 4 vCPUs, summing to 42 s.", "r²SCAN relaxation (3 atoms, 1,125 k-points, 6 steps): 10 s on 4 vCPUs (Intel Xeon).", "r²SCAN relaxation (3 atoms, 6,174 k-points, 5 steps): 8 s on 16 vCPUs (AMD EPYC).", "B3LYP single point, 3 runs (3 atoms, 700 k-points): from 17 s to 52 s (spin-polarised) on 16 vCPUs (AMD EPYC), summing to 1.8 min.", "B3LYP relaxation (3 atoms, 700 k-points, 7 steps): 92 s on 16 vCPUs (AMD EPYC).", "Together these used 58 vCPU-minutes."]}}